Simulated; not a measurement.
{"material": "amorphous Ge₄₀As₂₅S₃₅", "family": "infrared chalcogenide glasses", "design": {"base": "Ge", "second": "S", "second_percent": 35, "third": "As", "third_percent": 25, "fourth": null, "fourth_percent": 0}, "nominal_atomic_percent": {"As": 25.0, "Ge": 40.0, "S": 35.0}, "method": "One cell of this glass, which learned potentials quenched from the melt and DFT then relaxed. One cell's values scatter about the glass's. The melts were cooled under a load, which was chosen to bring six trial glasses near their measured densities. So fast a quench leaves more disorder than a real glass has, and the composition may really crystallise or unmix. VASP then calculated the cells in r²SCAN+rVV10 at one k-point, without spin. A cell counts as relaxed if no force is over 0.15 eV/Å. A learned potential proposes how the ions follow a strain or a field, and directions in which it slides are pinned. That can leave one cell's modulus a fifth too high. The moduli are Voigt's averages, an upper bound. Neighbours are counted within 0.4 Å of the sum of their covalent radii but not across four-membered rings, and their means are over the atoms. The mean bond length averages each kind of bond's median. The formation energy is from the elements' crystals and molecules, whose runs had their own cutoff and k-meshes, with no correction. The electrons' responses are plain r²SCAN's. The spectrum is of independent electrons on a finer mesh, with the empty bands raised by HSE06's shift. Tauc's line is fitted where α is 100,000 to 400,000 per cm. The index is at 1550 nm, from that spectrum alone. The index leaves out the defects' absorption, below the Tauc gap or under 0.25 eV in r²SCAN. A nearly gapless cell's index can be a fifth from the others'.", "check_against_measurements": {"summary": "Against measurements on chalcogenide films and glasses, this method's mean error, and its root-mean-square error in a change, were: density 3% low and 4% (32 cases, and 1 with no value); Young's modulus 14% low and 20% (32 cases); index 7% high and 11% (18 cases); dielectric constant κ 4% high and 24% (8 cases, and 2 with no value); Tauc gap 22% low and 29% (27 cases). Over amorphous materials of all sorts, they were 1% high and 2% for 50 bond lengths, and 1% high and 13% for 53 coordination numbers. Between like materials the Tauc gap did no better than predicting no change. There were too few cases to judge dielectric constant κ. No formation energy or thermal conductivity was compared.", "properties": {"density": {"bar": "met", "least_change_taken_as_resolved": "10%"}, "Young's modulus": {"bar": "missed, with an error in a change of 20%, against a bar of 13% and 44% for predicting no change", "least_change_taken_as_resolved": "22%"}, "refractive index": {"bar": "missed, with an error in a change of 11%, against a bar of 3.5% and 22% for predicting no change", "least_change_taken_as_resolved": "13%"}, "mean bond length": {"bar": "missed, with an error in a change of 2.7% among films, against a bar of 2% and 22% for predicting no change", "least_change_taken_as_resolved": "4%"}, "mean coordination number": {"bar": "missed, with an error in a change of 13% (15% among films), against a bar of 10% and 69% for predicting no change", "least_change_taken_as_resolved": "17%"}}, "failed": {"Tauc gap, between like materials": "an error in a change of 29%, against a bar of 9% and 24% for predicting no change"}}, "atoms_in_the_cell": {"As": 26, "Ge": 41, "S": 36}, "density_g_per_cm3": 4.049, "youngs_modulus_gpa": 38.324, "mean_coordination": 3.049, "mean_bond_length_angstrom": 2.391, "formation_energy_ev_per_atom": -0.08, "bulk_modulus_gpa": 26.652, "shear_modulus_gpa": 15.204, "failures": [], "structure_from_the_learned_potential": {"cubic_cell_side_angstrom": 13.574, "positions_angstrom": {"As": [[5.592, 8.854, 0.09], [5.305, 5.127, 6.366], [11.457, 13.352, 12.54], [11.018, 11.571, 7.074], [3.664, 2.379, 8.321], [0.119, 8.166, 0.193], [6.692, 1.592, 8.504], [5.203, 9.427, 6.203], [6.19, 3.634, 11.799], [4.556, 4.836, 1.904], [8.62, 11.443, 6.378], [12.772, 3.118, 11.748], [6.644, 7.186, 9.561], [0.766, 4.714, 0.689], [2.66, 1.869, 10.52], [1.745, 2.571, 6.776], [8.147, 10.336, 9.273], [11.299, 9.35, 11.56], [4.559, 8.499, 9.679], [0.322, 7.83, 2.737], [12.721, 10.631, 9.994], [12.247, 10.189, 0.174], [12.771, 2.876, 0.651], [0.284, 0.044, 11.951], [3.801, 4.87, 8.353], [6.739, 1.355, 11.008]], "Ge": [[2.044, 9.403, 12.811], [2.882, 3.49, 0.63], [6.98, 1.456, 3.95], [7.872, 8.056, 13.099], [2.357, 0.238, 4.548], [9.269, 4.675, 0.679], [8.71, 13.238, 4.584], [4.533, 8.093, 4.221], [11.656, 9.243, 6.496], [10.614, 1.954, 11.675], [2.314, 11.196, 6.168], [5.869, 10.59, 10.048], [2.69, 8.257, 2.519], [11.213, 12.564, 10.21], [10.48, 4.63, 8.232], [0.317, 11.157, 12.14], [10.452, 2.127, 9.179], [8.759, 9.344, 5.049], [6.3, 7.325, 7.112], [7.265, 12.44, 1.703], [0.603, 5.36, 3.043], [4.019, 7.917, 11.982], [4.543, 0.213, 10.886], [5.781, 10.99, 12.451], [12.722, 4.503, 4.911], [8.687, 12.63, 10.174], [0.642, 0.868, 0.628], [3.307, 2.43, 4.808], [9.755, 3.728, 2.943], [2.938, 4.658, 3.705], [8.968, 8.318, 10.717], [12.952, 7.082, 8.276], [12.062, 12.795, 5.085], [0.5, 0.339, 6.247], [1.848, 12.118, 2.793], [5.883, 4.818, 9.675], [3.757, 3.654, 11.931], [7.519, 9.182, 2.949], [11.195, 1.613, 2.852], [11.631, 5.27, 11.704], [12.83, 7.398, 11.527]], "S": [[7.334, 3.768, 8.242], [3.944, 12.552, 5.569], [9.316, 12.492, 2.537], [0.082, 8.177, 6.436], [8.311, 7.427, 6.183], [0.76, 7.76, 9.929], [13.117, 2.46, 3.857], [3.137, 9.334, 7.068], [4.791, 12.35, 9.125], [9.101, 2.66, 13.197], [7.694, 3.559, 3.886], [3.527, 6.266, 5.298], [5.421, 1.848, 5.52], [6.162, 0.796, 1.949], [3.426, 6.64, 1.06], [1.106, 12.22, 7.701], [12.847, 4.907, 8.542], [3.151, 5.817, 11.403], [10.69, 5.312, 4.168], [7.665, 12.015, 13.138], [10.836, 8.828, 4.466], [1.039, 10.653, 4.387], [6.3, 7.281, 3.156], [8.994, 8.941, 1.323], [9.806, 5.274, 10.442], [4.096, 12.467, 12.688], [10.436, 1.0, 5.159], [7.442, 5.896, 0.08], [12.158, 0.676, 8.958], [2.762, 1.335, 1.213], [8.831, 0.636, 8.292], [2.897, 10.16, 1.253], [11.033, 5.963, 0.192], [13.44, 12.819, 1.983], [10.887, 7.947, 8.23], [6.064, 10.906, 2.819]]}}, "structure_relaxed_by_dft": {"cubic_cell_side_angstrom": 13.56, "positions_angstrom": {"As": [[5.592, 8.898, 0.143], [5.322, 5.15, 6.331], [11.478, 13.335, 12.459], [11.046, 11.518, 7.075], [3.667, 2.332, 8.258], [0.121, 8.21, 0.191], [6.683, 1.604, 8.494], [5.247, 9.422, 6.17], [6.167, 3.633, 11.761], [4.54, 4.915, 1.871], [8.635, 11.381, 6.469], [12.745, 3.11, 11.717], [6.626, 7.196, 9.56], [0.703, 4.724, 0.668], [2.602, 1.927, 10.483], [1.702, 2.555, 6.749], [8.155, 10.339, 9.259], [11.251, 9.367, 11.557], [4.529, 8.487, 9.735], [0.297, 7.858, 2.669], [12.739, 10.566, 9.965], [12.233, 10.226, 0.168], [12.725, 2.85, 0.626], [0.347, 0.004, 11.885], [3.806, 4.833, 8.312], [6.672, 1.37, 11.011]], "Ge": [[2.084, 9.418, 12.813], [2.841, 3.538, 0.596], [6.946, 1.466, 3.997], [7.887, 8.082, 13.1], [2.359, 0.249, 4.504], [9.197, 4.623, 0.682], [8.647, 13.229, 4.677], [4.507, 8.057, 4.231], [11.71, 9.195, 6.468], [10.571, 1.952, 11.609], [2.368, 11.219, 6.172], [5.862, 10.589, 10.044], [2.691, 8.3, 2.531], [11.243, 12.507, 10.138], [10.494, 4.604, 8.213], [0.341, 11.141, 12.098], [10.446, 2.096, 9.097], [8.784, 9.314, 5.072], [6.317, 7.35, 7.102], [7.273, 12.436, 1.74], [0.528, 5.348, 3.049], [4.053, 7.883, 12.051], [4.464, 0.234, 10.883], [5.796, 11.015, 12.454], [12.676, 4.544, 4.989], [8.732, 12.623, 10.187], [0.665, 0.869, 0.582], [3.266, 2.481, 4.779], [9.765, 3.67, 2.949], [2.877, 4.674, 3.626], [8.951, 8.314, 10.701], [12.98, 7.022, 8.267], [11.979, 12.736, 5.025], [0.408, 0.324, 6.193], [1.795, 12.039, 2.807], [5.902, 4.808, 9.621], [3.73, 3.688, 11.894], [7.532, 9.162, 2.972], [11.24, 1.558, 2.862], [11.581, 5.25, 11.713], [12.768, 7.382, 11.525]], "S": [[7.393, 3.768, 8.22], [3.973, 12.603, 5.548], [9.297, 12.454, 2.632], [0.156, 8.092, 6.414], [8.333, 7.365, 6.151], [0.76, 7.758, 9.948], [13.118, 2.467, 3.904], [3.23, 9.411, 7.152], [4.729, 12.348, 9.13], [9.12, 2.548, 13.246], [7.73, 3.545, 3.983], [3.502, 6.241, 5.301], [5.358, 1.966, 5.543], [6.147, 0.801, 1.987], [3.311, 6.671, 1.015], [1.066, 12.191, 7.658], [12.886, 4.856, 8.613], [3.135, 5.848, 11.332], [10.691, 5.336, 4.089], [7.67, 12.085, 13.139], [10.857, 8.814, 4.432], [1.101, 10.548, 4.405], [6.289, 7.257, 3.149], [9.025, 8.903, 1.369], [9.771, 5.183, 10.435], [4.077, 12.477, 12.706], [10.424, 0.991, 5.196], [7.398, 5.907, 0.061], [12.176, 0.656, 8.894], [2.783, 1.367, 1.186], [8.801, 0.625, 8.24], [2.906, 10.24, 1.291], [10.974, 5.924, 0.22], [13.431, 12.769, 1.931], [10.919, 7.896, 8.189], [6.051, 10.873, 2.808]]}}, "run_times": ["melt and quench on a learned NEP in LAMMPS, and an anneal on PET-MAD-S 1.6, 6 runs (97 to 103 atoms): 1,334 to 1,493 s each on 4 vCPUs (Intel Xeon).", "r²SCAN+rVV10 relaxation in VASP, 6 runs (97 to 103 atoms): 328 to 1,150 s each on 16 vCPUs (AMD EPYC, Intel Xeon).", "r²SCAN response to a field in VASP, 4 runs (97 to 103 atoms): 1,471 to 3,660 s each on 16 vCPUs (AMD EPYC).", "r²SCAN+rVV10 force constants in VASP, 4 runs (97 to 103 atoms): 341 to 599 s each on 16 vCPUs (AMD EPYC, Intel Xeon).", "r²SCAN+rVV10 elastic constants in VASP, 6 runs (97 to 103 atoms): 655 to 978 s each on 16 vCPUs (AMD EPYC).", "HSE06 levels in VASP, 4 runs (97 to 103 atoms): 102 to 208 s each on 16 vCPUs (AMD EPYC, Intel Xeon).", "r²SCAN optical spectrum in VASP, 4 runs (97 to 103 atoms): 513 to 651 s each on 16 vCPUs (AMD EPYC, Intel Xeon)."]}